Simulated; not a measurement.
{"formula": "Cu6AgSn", "space_group": "P-6m2", "property": "electric field gradients and quadrupole couplings", "method": {"name": "r²SCAN", "program": "our DFT code", "known_error": "In our tests on 74 crystals, 83 quadrupole couplings of various elements lay typically 10% from the measured ones, and within 25% four times in five, though small ones can be far off."}, "notes": ["The gradients are for atoms at rest. Vzz is the tensor's principal value of largest size. A coupling is the size of eQVzz/h, for the isotope's tabulated quadrupole moment Q (Stone, IAEA, INDC(NDS)-0833, 2021). A site's number counts its element's sites in the structure's order.", "Spin–orbit coupling is left out, which can move the gradients at and beside Sn. In our tests it moved some heavy elements' by next to nothing, and Bi's in Bi₂Se₃ by over half.", "The remaining notes are on the crystal's structure and ground state.", "r²SCAN puts grey tin, the reference for Sn, about 0.1 eV per atom too far below white tin, the metal (against the real difference in Mehl et al., arXiv:2010.07168). So a metal's formation energy can be about 0.1 eV too high for each Sn atom, as our fit to measured intermetallics also finds, with a wide scatter. That changes its energy above the hull only where elemental Sn is a competing phase."], "caution": "Some of these results are doubtful; see the notes after them.", "structure": {"cell": {"a": 5.353, "c": 4.332}, "sites": [["Cu", "3j", 0.5086, 0.4914, 0], ["Cu", "3k", 0.8264, 0.1736, 0.5], ["Ag", "1a", 0, 0, 0], ["Sn", "1d", "1/3", "2/3", 0.5]], "relaxed_in": "r²SCAN", "starting_structure": "a calculated one from the Alexandria database"}, "values": {"sites": {"Cu1": {"Vzz_1e21_V_per_m2": -0.3, "asymmetry": 0.17, "Vzz_axis": "at right angles to c (towards a neighbouring Ag)", "isotope": "63Cu", "quadrupole_coupling_size_MHz": 1.58, "highest_NQR_line_MHz": 0.792}, "Cu2": {"Vzz_1e21_V_per_m2": 2.06, "asymmetry": 0.13, "Vzz_axis": "at right angles to c (towards a neighbouring Sn)", "isotope": "63Cu", "quadrupole_coupling_size_MHz": 11.0, "highest_NQR_line_MHz": 5.51}, "Ag": {"Vzz_1e21_V_per_m2": -0.63, "asymmetry": 0.16}, "Sn": {"Vzz_1e21_V_per_m2": null}}}, "ground_state": {"method": "r²SCAN", "program": "our DFT code", "energy_above_hull_meV_per_atom": 56, "magnetic_order": "none"}, "repeats": [{"of": "a calculation of field gradients", "report": ["Where the record gives no value, any figure that this repeat has for it isn't a value either.", "Electric field gradients at Cu, by VASP in r²SCAN, for the crystal at rest. Vzz is the tensor's principal value of largest size, in 10²¹ V/m², and η its asymmetry. C_Q is the size of eQVzz/h, for ⁶³Cu, which has spin 3/2 and Q = −220 mb. Every atom is held where it was in our DFT code's calculation of the field gradients.", "Cu1: Vzz = −0.24 to −0.20 at right angles to c (towards a neighbouring Ag) and η = 0.23 to 0.30, so ⁶³Cu has C_Q = 1.05 to 1.28 MHz and its NQR line at 0.532 to 0.644 MHz. A coarser mesh of k-points changes it by 19%.", "Cu2: Vzz = +1.78 at right angles to c (towards a neighbouring Sn) and η = 0.10 to 0.12, so ⁶³Cu has C_Q = 9.49 MHz and its NQR line at 4.75 MHz.", "Of these sites Cu2 counts, since its gradient is the largest.", "Vzz at other sites: Ag −0.63, Sn +0.31. Vzz at Sn is unsure, since it changes much with the k-points.", "Spin–orbit coupling is left out, which can move the gradients at and beside Sn.", "In our tests in r²SCAN, gradients of over 10²¹ V/m² differed between the two codes by 2.5% in the median, and by 14% or more at one site in ten.", "The number of sites follows from the structure, which the repeat holds, so it isn't checked."]}], "notes_on_the_results": {"notes": ["In 10²¹ V/m², Vzz comes out as +0.33 (asymmetry 0.94) at Sn. That isn't given as a value, since it changes much with the k-points.", "At Cu1, a coarser mesh of k-points changes the gradient by 16%.", "By Löwdin's projections, Cu1's d orbitals hold 9.80 electrons, and dxy + dx²−y² − (dxz + dyz)/2 − dz² is −0.02, with z along the axis of Vzz; Cu2's d orbitals hold 9.80 electrons, and dxy + dx²−y² − (dxz + dyz)/2 − dz² is +0.04, with z along the axis of Vzz. These counts move charge from anions to cations, so they compare only between sites with like neighbours, and to about 0.03 electron. A positive imbalance makes Vzz more positive, but uneven p orbitals, which aren't counted, often outweigh it.", "At Ag, a coarser mesh of k-points may change the gradient by up to a quarter, or by 0.04 × 10²¹ V/m² where it is small.", "Where the asymmetry is near 1, Vzz's sign and axis say little.", "The remaining notes are on the crystal's structure and ground state.", "The crystal's relaxation began in space group Amm2 with 8 atoms in the primitive cell, and ended within 0.03 Å of the higher symmetry of space group P-6m2."]}, "run_times": {"this_property": ["Our DFT code, r²SCAN single point with electric field gradients, 2 runs (8 atoms): 31 s (1,728 k-points) and 51 s (3,510 k-points) on 16 vCPUs (AMD EPYC).", "Our DFT code, r²SCAN single point (8 atoms, 864 k-points): 75 s on 4 vCPUs (AMD EPYC).", "Together these used 27 vCPU-minutes."]}}